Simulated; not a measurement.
{"formula": "LiGdPt4", "space_group": "F-43m", "property": "magnetic ground state among collinear orders", "method": {"name": "r²SCAN", "program": "dft", "known_error": "On compounds whose moments are Gd's in our tests, it told rightly whether a magnet has a net moment or is an antiferromagnet in 74 of 88, and gave a net moment to 14 of the 68 antiferromagnets. Its competing phases and elements may have used any of our builds. Put on one zero, their energies agreed within 0.13 meV per atom in nine of ten, but about one magnetic run in fifty ended in another state."}, "notes": ["The moments are spins alone, and a site's is that within a sphere whose radius is about 0.4 of its atom's shortest bond.", "The values with spin–orbit coupling rest on a further run, with no atom moved and the spins started along c. All the others leave it out.", "The polarisation is averaged over about 0.1 eV.", "r²SCAN can choose the wrong magnetic order in a metal."], "caution": "Some of these results are doubtful; see the notes after them.", "structure": {"cell": {"a": 7.53}, "sites": [["Li", "4a", 0, 0, 0], ["Gd", "4c", 0.25, 0.25, 0.25], ["Pt", "16e", 0.6255, 0.6255, 0.6255]], "relaxed_in": "r²SCAN", "starting_structure": "a calculated one from the Open Quantum Materials Database"}, "values": {"magnetic_order": "ferromagnetic", "kind_of_order_is_decided_in_this_method": true, "net_moment_μB_per_formula_unit": 7.25, "magnetisation_T": 0.79, "site_moments_μB": {"Gd": 7.07}, "spin_polarisation_at_fermi_level_percent": 14, "with_spin_orbit": {"sizes_of_spin_moments_μB": {"Gd": 7.05}, "net_spin_moment_μB_per_formula_unit": 7.21}, "without_it_on_the_same_k_points": {"sizes_of_spin_moments_μB": {"Gd": 7.09}, "net_spin_moment_μB_per_formula_unit": 7.39}, "list_of_orders": [{"order": "parallel spins", "energy_meV_per_magnetic_atom": 0}, {"order": "spins opposed in half of the Gd–Gd pairs at 5.32 Å", "energy_meV_per_magnetic_atom": 7.2}, {"order": "spins opposed in 7/12 of the Gd–Gd pairs at 5.32 Å", "energy_meV_per_magnetic_atom": 7.7}, {"order": "spins opposed in 2/3 of the Gd–Gd pairs at 5.32 Å", "energy_meV_per_magnetic_atom": 10.3}]}, "ground_state": {"method": "r²SCAN", "program": "dft", "energy_above_hull_meV_per_atom": 0}, "notes_on_the_results": {"notes": ["By their coarse meshes of k-points, the list's energies can be several meV off.", "This is the lowest state found from four collinear starts. The list's distances and energies, per Gd, are from rougher runs with fewer k-points, on the structure relaxed from parallel spins. With the full k-points, and relaxed only where that promised a gain, the best other state lies 6.0 meV per Gd higher."]}}